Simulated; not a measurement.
{"formula": "CaAg2RuF8", "space_group": "P2/m", "property": "orbital make-up of the electronic states", "method": {"name": "r²SCAN, with Löwdin's projections of the states", "program": "our DFT code", "known_error": "In our tests on 61 crystals, our DFT code and VASP agreed within 0.05 eV on a centre and 1 point on a share nine times in ten, but another choice of orbitals often changes a share by 10 to 60% of itself, and typically moves a centre by 0.1 eV, or by 0.3 for an early metal's d and 0.7 for a metal's p."}, "notes": ["Our DFT code projects the states on free atoms' orbitals, made orthogonal by Löwdin's method, and our own script averages over energy, so counts and shares are approximate.", "A shell's centre is the mean energy of the middle 80% of its filled states, over all its element's atoms, and its marks are the means around their 10% and 90% points. Its count includes its share of the bonds, so a formally empty shell has one too.", "What a shell has below the lowest energy that is counted, as in the 2s bands of N, O and F, is left out, so its count can be short.", "Energies are from the valence-band top, and states are counted down to −12 eV. A shell may have gaps between its marks, so its centre is a mean and needn't be a level. Weight in a distant band can pull a mark far out, and the centre too.", "The shares of the highest filled and the lowest empty state are means over any states that are degenerate with them. Those within 0.3 eV can differ, since a flatter band nearby can outweigh that state.", "The rest of the states lies in shells that aren't named, such as most elements' outer s, or in no orbital, as between the atoms. Most metals' empty p shells aren't projected on, so their neighbours' counts and shares take in part of that weight.", "The empty d shell of Ca is projected on for the shares, and not for the counts.", "The d shell of Ca is wide enough to take in part of the neighbours' states, so its weight in the filled states can be too high.", "The remaining notes are on the crystal's structure and ground state.", "r²SCAN can choose the wrong magnetic order, or give one to a crystal that really has none."], "caution": "The crystal's structure or ground state is in some doubt; see the notes after the results.", "structure": {"cell": {"a": 4.362, "b": 7.057, "c": 5.662, "beta": 94.44}, "sites": [["Ag", "2i", 0, 0.2517, 0], ["Ca", "1g", 0.5, 0, 0.5], ["Ru", "1h", 0.5, 0.5, 0.5], ["F", "2m", 0.0698, 0, 0.2659], ["F", "2n", 0.1357, 0.5, 0.2971], ["F", "4o", 0.3849, 0.2872, 0.6996]], "relaxed_in": "r²SCAN", "starting_structure": "a calculated one from the Alexandria database"}, "values": {"filled_shells": {"Ag 4d": {"electrons_per_atom": 9.9, "centre_eV": -1.1, "lower_mark_eV": -2.8, "upper_mark_eV": -0.3}, "Ru 4d": {"electrons_per_atom": 5.6, "centre_eV": -3.65, "lower_mark_eV": -7.2, "upper_mark_eV": -0.2}, "F 2p": {"electrons_per_atom": 5.6, "centre_eV": -4.47, "lower_mark_eV": -6.5, "upper_mark_eV": -2.4}}, "shares_within_0.3_eV_of_the_valence_band_top_percent": {"Ag 4d": 53, "F 2p": 23, "Ru 4d": 22, "the rest": 1}, "shares_within_0.3_eV_of_the_conduction_band_bottom_percent": {"Ru 4d": 72, "F 2p": 22, "Ag 4d": 4, "the rest": 3}, "shares_of_the_highest_filled_state_percent": {"Ru 4d": 61, "F 2p": 23, "Ag 4d": 14, "the rest": 2}, "shares_of_the_lowest_empty_state_percent": {"Ru 4d": 71, "F 2p": 22, "Ag 4d": 4, "the rest": 3}}, "ground_state": {"method": "r²SCAN", "program": "our DFT code", "energy_above_hull_meV_per_atom": 64, "magnetic_order": "antiferromagnetic"}, "notes_on_the_results": {"notes": ["The remaining notes are on the crystal's structure and ground state.", "The crystal's relaxation moved far from the starting structure.", "Without a U, the gap in r²SCAN of a compound with moments on an open d shell can be several times too narrow.", "The ground state leaves out spin–orbit coupling, which is strong on Ru, and can change or remove the moments, and with them the order and any gap."]}, "run_times": {"this_property": ["Our DFT code, r²SCAN single point with density of states, 2 runs (24 atoms, 80 k-points, 640-point k-mesh for the density of states, spin-polarised): 81 to 91 s each on 16 vCPUs (AMD EPYC).", "Of these, the runs added for the analysis of the shells (methods run: r²SCAN) used 24 vCPU-minutes.", "Of these, the runs added for the analysis of the band edges (methods run: r²SCAN) used 22 vCPU-minutes.", "A calculation may also rest on runs that weren't added for it."]}}